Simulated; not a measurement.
{"material": "amorphous Hf₉₃La₇ oxide", "family": "amorphous high-κ oxides", "design": {"base": "Hf", "second": "La", "second_percent": 7, "third": null, "third_percent": 0, "fourth": null, "fourth_percent": 0, "nitrogen": 0}, "nominal_atomic_percent": {"Hf": 31.37, "La": 2.36, "O": 66.27}, "method": "One cell of this glass, which learned potentials quenched from the melt and DFT then relaxed. One cell's values scatter about the glass's. Springs kept the hot anions from pairing. So fast a quench leaves more disorder than a real glass has, and the composition may really crystallise or unmix. VASP then calculated the cells in r²SCAN+rVV10 at one k-point, without spin. A cell counts as relaxed if no force is over 0.15 eV/Å. A learned potential proposes how the ions follow a strain or a field, and directions in which it slides are pinned. That can leave one cell's modulus a fifth too high. The moduli are Voigt's averages, an upper bound. Neighbours are counted within 1.32 times the cation's usual distance to its three nearest anions, and their means are over the cations. The mean bond length averages each kind of bond's median. The formation energy is from the elements' crystals and molecules, whose runs had their own cutoff and k-meshes, with no correction. The electrons' responses are plain r²SCAN's. The spectrum is of independent electrons on a finer mesh, with the empty bands raised by HSE06's shift. Tauc's line is fitted where α is 30,000 to 200,000 per cm, and no gap is given where it ends well below the cells' lowest transitions. The index is at 633 nm, from ε∞ in a finite field, with that spectrum's dispersion.", "check_against_measurements": {"summary": "Against measurements on dense films and bulk glasses of oxides and oxynitrides, this method's mean error, and its root-mean-square error in a change, were: density 1% low and 5% (45 cases); Young's modulus 18% low and 21% (29 cases); index 1% high and 3% (34 cases); dielectric constant κ 3% low and 37% (76 cases); Tauc gap 13% low and 23% (31 cases, and 1 with no value). Over amorphous materials of all sorts, they were 1% high and 2% for 50 bond lengths, and 1% high and 13% for 53 coordination numbers. No formation energy or thermal conductivity was compared.", "properties": {"density": {"bar": "met", "least_change_taken_as_resolved": "12%"}, "Young's modulus": {"bar": "missed, with an error in a change of 21% (23% among films), against a bar of 11% and 64% for predicting no change", "least_change_taken_as_resolved": "26%"}, "refractive index": {"bar": "missed, with an error in a change of 4.1% among films, against a bar of 3.5% and 19% for predicting no change", "least_change_taken_as_resolved": "7%"}, "dielectric constant κ": {"bar": "missed, with an error in a change of 37% (45% among films), against a bar of 15% and 90% for predicting no change", "least_change_taken_as_resolved": "57%"}, "Tauc gap": {"bar": "missed, with an error in a change of 23%, against a bar of 9% and 39% for predicting no change", "least_change_taken_as_resolved": "26%"}, "mean bond length": {"bar": "missed, with an error in a change of 2.7% among films, against a bar of 2% and 22% for predicting no change", "least_change_taken_as_resolved": "4%"}, "mean coordination number": {"bar": "missed, with an error in a change of 13% (15% among films), against a bar of 10% and 69% for predicting no change", "least_change_taken_as_resolved": "17%"}}}, "atoms_in_the_cell": {"Hf": 30, "La": 4, "O": 66}, "density_g_per_cm3": 8.94, "youngs_modulus_gpa": 134.665, "mean_coordination": 6.324, "mean_bond_length_angstrom": 2.148, "formation_energy_ev_per_atom": -3.725, "static_dielectric_constant": 19.818, "refractive_index": 2.08, "tauc_gap_ev": 5.436, "bulk_modulus_gpa": 140.051, "shear_modulus_gpa": 50.258, "electronic_dielectric_constant": 4.201, "hse06_gap_between_levels_at_gamma_ev": 5.47, "failures": [], "structure_from_the_learned_potential": {"cubic_cell_side_angstrom": 10.92, "positions_angstrom": {"Hf": [[5.263, 5.34, 6.114], [5.074, 4.706, 2.626], [3.311, 2.92, 8.286], [2.055, 3.586, 3.926], [8.589, 3.181, 3.493], [8.124, 6.821, 0.459], [6.785, 3.44, 10.172], [10.403, 5.579, 4.958], [5.23, 0.547, 8.031], [6.874, 10.165, 10.209], [6.174, 1.007, 2.016], [10.909, 2.657, 6.166], [7.654, 2.167, 7.232], [5.33, 2.127, 4.954], [2.683, 2.17, 0.964], [0.45, 7.164, 9.63], [9.918, 9.276, 1.574], [0.094, 4.739, 1.395], [8.49, 0.146, 4.596], [7.488, 8.374, 6.933], [2.6, 0.391, 6.21], [5.047, 9.815, 4.749], [0.69, 0.14, 3.408], [8.541, 5.61, 8.134], [2.121, 6.095, 6.863], [7.603, 6.969, 3.836], [1.214, 0.101, 9.365], [5.318, 8.108, 1.436], [10.578, 3.198, 9.35], [9.232, 1.442, 0.699]], "La": [[3.746, 8.687, 8.886], [2.271, 7.619, 3.302], [3.361, 5.508, 10.884], [10.797, 8.958, 6.138]], "O": [[10.454, 3.502, 4.405], [4.045, 7.841, 10.913], [3.731, 6.856, 6.015], [5.902, 5.778, 4.257], [10.46, 0.889, 4.954], [4.164, 9.952, 6.656], [4.043, 6.424, 2.15], [9.637, 2.19, 7.656], [0.901, 9.088, 2.301], [1.317, 4.549, 5.765], [8.647, 10.386, 0.327], [7.536, 3.831, 8.268], [8.832, 3.096, 10.397], [8.595, 9.955, 6.268], [8.277, 1.216, 2.659], [1.776, 9.952, 4.783], [5.599, 4.251, 0.698], [1.603, 1.931, 2.771], [1.773, 2.044, 5.36], [4.047, 3.838, 4.451], [0.828, 3.391, 0.087], [6.191, 3.524, 6.143], [4.926, 10.546, 9.805], [8.595, 5.182, 3.856], [9.778, 9.857, 3.652], [6.576, 6.512, 1.928], [1.223, 2.947, 8.008], [10.289, 5.305, 9.285], [4.083, 1.897, 6.653], [3.704, 4.672, 7.407], [7.032, 1.612, 0.315], [8.861, 7.613, 8.155], [10.562, 1.188, 9.956], [6.765, 6.343, 7.02], [5.367, 2.486, 8.852], [6.75, 8.213, 10.731], [3.272, 3.251, 10.225], [7.484, 5.529, 9.98], [2.992, 0.717, 8.388], [6.608, 8.447, 5.008], [2.486, 6.547, 8.93], [5.991, 10.089, 1.282], [9.711, 4.728, 6.656], [0.575, 7.247, 7.585], [3.044, 4.05, 2.082], [0.926, 10.761, 7.286], [7.264, 0.753, 8.693], [9.101, 7.242, 5.247], [6.309, 9.286, 8.183], [9.3, 5.528, 1.314], [9.87, 7.907, 10.906], [0.986, 7.03, 5.145], [0.893, 5.244, 3.193], [1.314, 9.052, 9.604], [1.166, 6.233, 0.424], [6.327, 0.808, 6.281], [6.423, 0.165, 3.925], [10.663, 0.311, 1.619], [4.384, 1.671, 1.803], [8.304, 2.126, 5.237], [8.458, 8.049, 2.321], [6.386, 3.012, 3.253], [9.825, 3.046, 1.94], [3.98, 0.61, 4.514], [4.395, 8.842, 3.185], [2.234, 0.52, 0.064]]}}, "structure_relaxed_by_dft": {"cubic_cell_side_angstrom": 10.897, "positions_angstrom": {"Hf": [[5.25, 5.315, 6.089], [5.069, 4.684, 2.615], [3.308, 2.917, 8.262], [2.037, 3.577, 3.915], [8.582, 3.174, 3.49], [8.099, 6.816, 0.457], [6.78, 3.434, 10.142], [10.381, 5.563, 4.952], [5.208, 0.54, 8.012], [6.849, 10.151, 10.197], [6.163, 1.01, 2.017], [10.877, 2.641, 6.157], [7.636, 2.15, 7.218], [5.314, 2.122, 4.938], [2.675, 2.176, 0.959], [0.438, 7.154, 9.605], [9.896, 9.256, 1.573], [0.078, 4.728, 1.385], [8.47, 0.141, 4.572], [7.488, 8.348, 6.915], [2.584, 0.395, 6.2], [5.031, 9.788, 4.75], [0.699, 0.14, 3.392], [8.52, 5.601, 8.109], [2.122, 6.084, 6.831], [7.586, 6.947, 3.831], [1.222, 0.102, 9.358], [5.292, 8.094, 1.436], [10.552, 3.197, 9.317], [9.212, 1.437, 0.693]], "La": [[3.767, 8.613, 8.832], [2.26, 7.607, 3.276], [3.32, 5.496, 10.878], [10.77, 8.952, 6.12]], "O": [[10.447, 3.486, 4.389], [4.026, 7.819, 10.884], [3.74, 6.87, 6.006], [5.898, 5.756, 4.241], [10.43, 0.886, 4.924], [4.146, 9.935, 6.657], [4.04, 6.408, 2.147], [9.617, 2.164, 7.652], [0.909, 9.087, 2.278], [1.322, 4.534, 5.746], [8.622, 10.356, 0.332], [7.55, 3.817, 8.253], [8.819, 3.104, 10.389], [8.575, 9.938, 6.256], [8.263, 1.204, 2.657], [1.776, 9.924, 4.776], [5.598, 4.253, 0.687], [1.592, 1.938, 2.755], [1.769, 2.033, 5.338], [4.042, 3.834, 4.449], [0.849, 3.39, 0.074], [6.182, 3.511, 6.138], [4.896, 10.505, 9.776], [8.584, 5.169, 3.855], [9.77, 9.821, 3.656], [6.565, 6.507, 1.929], [1.226, 2.96, 7.989], [10.268, 5.294, 9.269], [4.072, 1.891, 6.633], [3.703, 4.671, 7.381], [7.017, 1.604, 0.311], [8.859, 7.607, 8.15], [10.549, 1.192, 9.948], [6.752, 6.319, 7.0], [5.371, 2.489, 8.81], [6.719, 8.195, 10.717], [3.286, 3.236, 10.201], [7.471, 5.526, 9.942], [2.98, 0.746, 8.378], [6.6, 8.431, 4.99], [2.469, 6.518, 8.901], [5.966, 10.075, 1.279], [9.71, 4.683, 6.649], [0.572, 7.223, 7.554], [3.026, 4.053, 2.078], [0.91, 10.763, 7.276], [7.245, 0.746, 8.687], [9.066, 7.213, 5.274], [6.303, 9.255, 8.168], [9.259, 5.513, 1.319], [9.844, 7.894, 10.88], [0.988, 7.012, 5.124], [0.87, 5.234, 3.185], [1.31, 9.03, 9.56], [1.142, 6.238, 0.44], [6.308, 0.797, 6.264], [6.401, 0.159, 3.916], [10.631, 0.317, 1.625], [4.374, 1.703, 1.838], [8.294, 2.118, 5.234], [8.449, 8.025, 2.323], [6.391, 3.012, 3.247], [9.801, 3.039, 1.928], [3.965, 0.601, 4.51], [4.37, 8.83, 3.179], [2.23, 0.51, 0.092]]}}, "run_times": ["melt and quench on the learned potential PET-MAD-S 1.6 (with VASP's single points, to correct its pressure), 5 runs (98 to 101 atoms): 5,429 to 7,865 s each on 4 vCPUs (AMD EPYC, Intel Xeon).", "r²SCAN+rVV10 relaxation in VASP, 6 runs (98 to 101 atoms): 375 to 1,307 s each on 16 vCPUs (AMD EPYC, Intel Xeon).", "r²SCAN response to a field in VASP, 4 runs (98 to 101 atoms): 1,708 to 3,532 s each on 16 vCPUs (AMD EPYC).", "r²SCAN+rVV10 force constants in VASP, 4 runs (98 to 101 atoms): 823 to 1,773 s each on 16 vCPUs (AMD EPYC, Intel Xeon).", "r²SCAN+rVV10 elastic constants in VASP, with no result: 1,615 s on 16 vCPUs (AMD EPYC).", "HSE06 levels in VASP, 4 runs (98 to 101 atoms): 257 to 376 s each on 16 vCPUs (AMD EPYC, Intel Xeon).", "r²SCAN optical spectrum in VASP, 4 runs (98 to 101 atoms): 678 to 1,251 s each on 16 vCPUs (AMD EPYC, Intel Xeon).", "r²SCAN+rVV10 elastic constants in VASP, 5 runs (98 to 101 atoms): 1,070 to 2,668 s each on 16 vCPUs (AMD EPYC, Intel Xeon).", "melt and quench on the learned potential PET-MAD-S 1.6 (100 atoms): 3,778 s on 4 vCPUs (Intel Xeon)."]}